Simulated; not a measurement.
{"formula": "CaFeTi2O6", "space_group": "P4_2/nmc", "property": "electric field gradients and quadrupole couplings", "method": {"name": "r²SCAN+U (U = 2.5 eV on Fe and 1.4 eV on Ti)", "program": "dft", "known_error": "In our tests on 74 crystals, none a known magnet or with a U, 83 quadrupole couplings lay typically 10% from the measured ones, but small ones can be far off, and in four salts with nearly degenerate d orbitals Fe's Mössbauer splittings were mostly 1.6 to 3 times too large."}, "notes": ["The gradients are for atoms at rest. Vzz is the tensor's principal value of largest size. A coupling is the size of eQVzz/h, for the isotope's tabulated quadrupole moment Q (Stone, IAEA, INDC(NDS)-0833, 2021). A site's number counts its element's sites in the structure's order.", "The gradients are those of the magnetic state, whose order, uneven filling of the orbitals or slight distortion can give a site a gradient or an asymmetry that the structure's symmetry forbids. Where it makes a site's atoms differ, the largest is given. An NQR line leaves out the hyperfine field of that order, which would split it.", "The remaining notes are on the crystal's structure and ground state.", "In our tests on oxides, the gap in r²SCAN with a U missed measured ones by 0.5 eV on average, and was about as often too wide as too narrow.", "r²SCAN+U can choose the wrong magnetic order, or give one to a crystal that really has none."], "caution": "The crystal's structure or ground state is in some doubt; see the notes after the results.", "values": {"sites": {"Ca": {"Vzz_1e21_V_per_m2": 3.93, "asymmetry": 0.42, "isotope": "43Ca", "quadrupole_coupling_size_MHz": 3.88, "highest_NQR_line_MHz": 0.816}, "Fe1": {"Vzz_1e21_V_per_m2": -4.31, "asymmetry": 0.0}, "Fe2": {"Vzz_1e21_V_per_m2": 16.7, "asymmetry": 0.0}, "Ti": {"Vzz_1e21_V_per_m2": -2.47, "asymmetry": 0.58, "Vzz_axis": "at right angles to c (towards a neighbouring O)", "isotope": "49Ti", "quadrupole_coupling_size_MHz": 14.7, "highest_NQR_line_MHz": 3.05}, "O1": {"Vzz_1e21_V_per_m2": -1.98, "asymmetry": 0.6, "isotope": "17O", "quadrupole_coupling_size_MHz": 1.23, "highest_NQR_line_MHz": 0.346}, "O2": {"Vzz_1e21_V_per_m2": 1.94, "asymmetry": 0.63, "isotope": "17O", "quadrupole_coupling_size_MHz": 1.2, "highest_NQR_line_MHz": 0.337}, "O3": {"Vzz_1e21_V_per_m2": -2.22, "asymmetry": 0.13, "isotope": "17O", "quadrupole_coupling_size_MHz": 1.38, "highest_NQR_line_MHz": 0.412}}}, "structure": {"origin_choice": 2, "cell": {"a": 7.495, "c": 7.582}, "sites": [["Ca", "4d", 0.25, 0.25, 0.2227], ["Fe", "2a", 0.75, 0.25, 0.75], ["Fe", "2b", 0.75, 0.25, 0.25], ["Ti", "8e", 0, 0, 0], ["O", "8f", 0.0569, 0.9431, 0.25], ["O", "8g", 0.25, 0.0561, 0.9636], ["O", "8g", 0.25, 0.5418, 0.5726]], "relaxed_in": "r²SCAN+U (U = 2.5 eV on Fe and 1.4 eV on Ti)", "starting_structure": "a calculated one from the Materials Project"}, "ground_state": {"method": "r²SCAN+U", "program": "dft", "energy_above_hull_meV_per_atom": 11, "magnetic_order": "ferromagnetic", "kind_of_order_is_decided_in_this_method": false}, "notes_on_the_results": {"notes": ["The remaining notes are on the crystal's structure and ground state.", "The magnetic order is undecided, since the lowest states are too close to rank with confidence.", "The gap depends on the order: in r²SCAN+U and on the same k-points, another state, with opposed spins and no net moment, has a gap that is 0.10 eV wider.", "The electrons with a U may settle in several states, and this is the lowest that a search found in this cell."]}, "run_times": {"this_property": ["r²SCAN+U single point with electric field gradients (40 atoms, 96 k-points, spin-polarised): 42 s on 16 vCPUs (AMD EPYC)."]}}